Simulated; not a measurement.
{"formula": "ScZr2Sb", "space_group": "Cmcm", "property": "electric field gradients and quadrupole couplings", "method": {"name": "r²SCAN", "program": "dft", "known_error": "In our tests on 74 crystals, 83 quadrupole couplings of various elements lay typically 10% from the measured ones, and within 25% four times in five, though small ones can be far off."}, "notes": ["The gradients are for atoms at rest. Vzz is the tensor's principal value of largest size. A coupling is the size of eQVzz/h, for the isotope's tabulated quadrupole moment Q (Stone, IAEA, INDC(NDS)-0833, 2021). A site's number counts its element's sites in the structure's order.", "Spin–orbit coupling is left out, which can move the gradients at and beside Sb. In our tests it moved some heavy elements' by next to nothing, and Bi's in Bi₂Se₃ by over half."], "caution": "Some of these results are doubtful; see the notes after them.", "values": {"sites": {"Sc": {"Vzz_1e21_V_per_m2": -3.27, "asymmetry": 0.03, "isotope": "45Sc", "quadrupole_coupling_size_MHz": 17.4, "highest_NQR_line_MHz": 3.73}, "Zr1": {"Vzz_1e21_V_per_m2": -3.5, "asymmetry": 0.25, "isotope": "91Zr", "quadrupole_coupling_size_MHz": 14.9, "highest_NQR_line_MHz": 4.41}, "Zr2": {"Vzz_1e21_V_per_m2": -2.25, "asymmetry": 0.37, "isotope": "91Zr", "quadrupole_coupling_size_MHz": 9.56, "highest_NQR_line_MHz": 2.79}, "Sb": {"Vzz_1e21_V_per_m2": -2.2, "asymmetry": 0.17, "Vzz_axis": "along b (towards a neighbouring Sc)", "isotope": "121Sb", "quadrupole_coupling_size_MHz": 28.9, "highest_NQR_line_MHz": 8.62}}}, "structure": {"cell": {"a": 4.257, "b": 20.637, "c": 4.276}, "sites": [["Sc", "4c", 0, 0.1912, 0.25], ["Zr", "4c", 0, 0.5569, 0.25], ["Zr", "4c", 0, 0.943, 0.25], ["Sb", "4c", 0, 0.3323, 0.25]], "relaxed_in": "r²SCAN", "starting_structure": "a calculated one from the Alexandria database"}, "ground_state": {"method": "r²SCAN", "program": "dft", "energy_above_hull_meV_per_atom": 0, "magnetic_order": "none"}, "notes_on_the_results": {"notes": ["By Löwdin's projections, Sb's p orbital along the axis of Vzz holds 1.35 electrons, and the two across it 1.35 each on average. These counts move charge from anions to cations, so they compare only between sites with like neighbours, and to about 0.03 electron. In our tests an imbalance of under 0.2 electron followed the gradient poorly.", "At Sc, Zr1 and Zr2, a coarser mesh of k-points may change the gradient by up to a quarter, or by 0.04 × 10²¹ V/m² where it is small."]}, "run_times": {"this_property": ["r²SCAN single point with electric field gradients, 2 runs (8 atoms): 13 s (1,200 k-points) and 16 s (2,160 k-points) on 16 vCPUs (AMD EPYC).", "r²SCAN single point (8 atoms, 480 k-points): 29 s on 4 vCPUs (AMD EPYC).", "Together these used 9.7 vCPU-minutes."]}}